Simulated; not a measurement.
{"step": "Ir(CH3C(O)CHC(CH2)O)* → Ir* + CH3C(O)CHC(CH2)O*", "face": "IrAl(110)", "about": "Part of a network of reactions for the thermal atomic layer deposition of IrAl on itself. The slab was cut from the crystal at rev-vdW-DF2's lattice (a = 3.006 Å), and is 6.5 Å thick, with its lowest 50% of atoms held and Al and Ir outermost. In rev-vdW-DF2 it had the lowest surface energy, by only 1 to 3%, of 8 endings of 5 low-index faces that aren't polar, each in its smallest cell, at chemical potentials midway between those of the film's equilibria with its two neighbouring solids. In rev-vdW-DF2's tests of this slab with Cl, CO and an adatom, a finer k-mesh than the energies' moved an energy of adsorption by up to 0.04 eV (2.2%), a wider cell (where the site was the same) by 0.02 eV (1.0%), and more held layers by 0.08 eV (4.1%), where the percentages are of those energies' mean size.", "method": "Plane-wave PAW DFT in our DFT code. rev-vdW-DF2 made the structures and vibrations, from starts that learned potentials proposed, and r²SCAN+rVV10, optB88-vdW and RPBE are single points on those structures. optB88-vdW is close kin to rev-vdW-DF2, so their agreement shows little, and RPBE has no dispersion, so it binds large fragments too weakly. A star marks what is adsorbed. Each fragment is alone in its cell on a clean face, where a film that grows is crowded and rough. Energies are electronic, with no zero-point energy unless they say so. The slab is Al32Ir32, with its lowest 32 atoms held, in a cell of 1.02 nm² by 25 Å, with a dipole correction. Its k-mesh is 2×2 shifted for structures and 3×3 for energies, which are extrapolated from a Gaussian smearing of 0.2 eV. Each energy had a search for lower electronic states. rev-vdW-DF2's also tested for a magnet, and the other methods have spin only where it found one. Wavenumbers are with the slab held still, so by the reduced mass the stretch of a bond to one of its atoms is too low, by up to about half where that atom is much the lighter. Reactants and products are each at their lowest found, and apart, from runs that aren't among those timed here. Atoms count as bonded within 1.22 times the sum of their covalent radii plus 0.1 Å, and hollows of different stacking aren't told apart.", "search": "The learned potential PET-MAD began 32 scans, and refined the lowest, which it also tried at 24 other places. Another learned potential climbed from 32 copies of the lowest tops. DFT tried 2 of the lowest paths, and a lower one may exist. Moves between sites and conformers are taken to be faster than the step. One calculator jumped between all these structures, which is the likely cause of any warning on its trajectory's energy.", "known_errors": ["Against 15 barriers of small molecules on Ru, Rh, Ir and NiAl, derived from measurements (three are those of functionals that match molecular beams, one of them RPBE), the mean absolute error was 0.41 eV (46% of the mean size) in rev-vdW-DF2, 0.50 (55%) in r²SCAN+rVV10, 0.35 (39%) in optB88-vdW and 0.16 (18%) in RPBE. On average rev-vdW-DF2 put the 7 from the gas 0.56 eV (77%) too low, the 5 splittings on the surface 0.29 eV (31%) too low and the 3 recombinations 0.28 eV (22%) too high. In rev-vdW-DF2, 29 differences between them of over 0.2 eV (0.87 on average) were 58% off, and 86% had the right sign. So rev-vdW-DF2 missed our pass mark (0.2 eV and 25%, with differences under 50% off and 85% right in sign). RPBE met it. Trends between faces are barely tested. No measured case had a halogen, a precursor or a large ligand, or was on Mo or a silicide.", "In all 26 whole reactions that were checked against tabulated enthalpies (of metal halides, carbonyls and RuO₄), all four methods put the way from the gaseous precursor to the film too far uphill, by a mean 1.6 to 1.9 eV a molecule (47% to 57% of the mean size). Their spread doesn't show this error, and how it's shared among the steps is unknown.", "A random 162 steps were searched again on PET-MAD alone, about three times as hard and from another seed. In rev-vdW-DF2 its top was over 0.1 eV lower (about 14% of a typical barrier) in 24, and that much higher in 11. Only 10 of the lower ones were converged saddles that lead to the products, and those were at most 0.5 eV lower.", "As a test of the program alone, VASP made r²SCAN+rVV10 single points on the same structures for 1099 steps of smaller fragments without spin. Its barriers differed from our DFT code's by a mean 0.004 eV (0.6% of their mean size), and by at most 0.03."], "outcome": "The top is a saddle that was converged on DFT's forces, with a negative curvature along its mode. DFT relaxations from its two sides gave the structures before and after it. Those could stop at 0.05 eV/Å, so either may be a shelf and no true minimum. The saddle's mode hardly changes the reacting Ir–O distance, so it's mainly another motion, such as a turn, a slide or an approach to the slab.", "top_above_the_reactants_eV": {"rev-vdW-DF2": 1.25, "r²SCAN+rVV10": 1.36, "optB88-vdW": 1.26, "RPBE": 0.99, "range": "0.37 eV, 30% of their mean size (0.11 eV without RPBE)"}, "reaction_energy_eV": {"rev-vdW-DF2": 0.1, "r²SCAN+rVV10": 0.12, "optB88-vdW": 0.04, "RPBE": -0.06, "range": "0.18 eV, of values near zero (0.08 eV without RPBE)", "signs": "differ, but only by RPBE's"}, "rates": {"about": "By transition-state theory, at kT/h over the highest in free energy of the top and the two sides, with no tunnelling, diffusion or count of equivalent paths. Where two fragments meet, a constant is per site, and is to be multiplied by both coverages. The adsorbate's atoms vibrate harmonically on a rigid slab, with imaginary modes and those under 50 cm⁻¹ raised to that, which understates the entropy of what is loosely bound.", "°C": [200, 300, 400], "forward": {"rev-vdW-DF2_zero_point_change_to_the_top_eV": 0.01, "rev-vdW-DF2_prefactor_over_the_top_at_300_°C_per_s": "6.9e+13", "log10_rate_constant_per_s": {"rev-vdW-DF2": [0.4, 2.8, 4.4], "r²SCAN+rVV10": [-0.8, 1.8, 3.6], "optB88-vdW": [0.2, 2.7, 4.4], "RPBE": [3.2, 5.1, 6.4], "range": [4.0, 3.3, 2.8], "range_without_RPBE": [1.2, 1.0, 0.8]}}, "backward": {"rev-vdW-DF2_zero_point_change_to_the_top_eV": -0.03, "rev-vdW-DF2_prefactor_over_the_top_at_300_°C_per_s": "1.8e+13", "log10_rate_constant_per_s": {"rev-vdW-DF2": [1.2, 3.4, 4.9], "r²SCAN+rVV10": [0.3, 2.6, 4.2], "optB88-vdW": [0.5, 2.8, 4.3], "RPBE": [2.4, 4.3, 5.7], "range": [2.1, 1.7, 1.5], "range_without_RPBE": [0.9, 0.8, 0.7]}}}, "in_rev-vdW-DF2": {"apart": {"Ir(CH3C(O)CHC(CH2)O)*": "Ir to 2 Al and 2 Ir; O to 1 Al; C to 1 Ir (×2); O to 1 Al and 1 Ir", "Ir*": "Ir to 2 Al and 2 Ir", "CH3C(O)CHC(CH2)O*": "C to 1 Ir (×2); C to 1 Al; O to 1 Al (×2)"}, "along_the_path": {"before": {"eV_against_the_top_on_the_structures_mesh": -0.41, "parting_Ir1–O6_Å": 2.04, "bonded": "Ir to 2 Al and 2 Ir; C to 1 Ir (×2); O to 1 Al"}, "top": {"eV_against_the_top_on_the_structures_mesh": 0.0, "parting_Ir1–O6_Å": 2.56, "bonded": "Ir to 2 Al and 2 Ir; C to 1 Ir (×2); O to 1 Al"}, "after": {"eV_against_the_top_on_the_structures_mesh": -0.23, "parting_Ir1–O6_Å": 2.81, "bonded": "Ir to 2 Al and 2 Ir; C to 1 Ir (×2); C to 1 Al; O to 1 Al (×2)"}}, "at_the_top": {"bonds_to_the_slab_Å": {"Ir1–Al(s)": [2.43, 2.64], "Ir1–Ir(s)": [2.44, 2.44], "C2–Ir(s)": [2.2], "C7–Ir(s)": [2.22], "O14–Al(s)": [1.92]}, "own_bonds_Å": {"C2–C5": 1.47, "C5–O6": 1.27, "C5–C7": 1.5, "C7–C9": 1.47, "C9–C10": 1.49, "C9–O14": 1.26}, "bader_charge_e": -1.74, "bader_charges_e": {"Ir1": -0.8, "C2": -0.12, "C5": 0.8, "O6": -1.22, "C7": -0.14, "C9": 0.85, "C10": 0.01, "O14": -1.27}, "work_function_eV": {"clean": 5.22, "with_it": 4.23}, "d_band_centre_of_the_bonded_atoms_when_clean_eV": -1.69, "largest_move_of_a_slab_atom_Å": 0.41, "wavenumbers_cm-1": "56i 41 92 100 106 116 122 126 152 206 247 273 373 396 460 509 578 652 661 750 811 909 952 993 1001 1015 1021 1141 1196 1297 1337 1397 1415 1417 1450 1530 2926 2974 2983 2992 3049 3064", "structure_Å": "Ir1 0.00 0.00 1.41; C2 4.24 -1.54 2.06; H3 4.28 -0.56 2.54; H4 5.05 -2.19 2.42; C5 2.91 -2.15 2.19; O6 1.88 -1.43 2.39; C7 2.79 -3.64 2.07; H8 3.70 -4.12 2.46; C9 1.60 -4.21 2.73; C10 1.78 -4.98 3.99; H11 2.31 -5.92 3.74; H12 2.42 -4.44 4.70; H13 0.81 -5.23 4.44; O14 0.44 -4.07 2.27; Al(s) 1.81 -1.27 -0.04; Al(s) -1.65 1.18 0.07; Ir(s) 1.22 1.39 -0.18; Ir(s) -0.86 -1.64 -0.18; Ir(s) 4.44 -1.32 -0.12; Ir(s) 2.74 -3.76 -0.14; Al(s) 0.14 -3.89 0.38"}}, "run_times": ["a search for a fragment's poses with the learned potential PET-MAD (78 atoms): 528 s on 16 vCPUs (AMD EPYC).", "a search for a step's saddles with the learned potential PET-MAD (78 atoms): 1,000 s on 16 vCPUs (Intel Xeon).", "rev-vdW-DF2 search for a saddle and its ends in our DFT code, with the learned potential PET-MAD choosing the steps (78 atoms): 411 s on 16 vCPUs (AMD EPYC).", "rev-vdW-DF2 relaxation of a slab in our DFT code (64 atoms): 18 s on 16 vCPUs (AMD EPYC).", "rev-vdW-DF2 single point on a slab in our DFT code, with a search for lower electronic states, 3 runs (64 to 78 atoms): 13 to 549 s each on 16 vCPUs (AMD EPYC).", "r²SCAN+rVV10 single point on a slab in our DFT code, with a search for lower electronic states, 2 runs (64 to 78 atoms): 79 to 99 s each on 16 vCPUs (AMD EPYC).", "optB88-vdW single point on a slab in our DFT code, with a search for lower electronic states, 2 runs (64 to 78 atoms): 30 to 35 s each on 16 vCPUs (AMD EPYC).", "RPBE single point on a slab in our DFT code, with a search for lower electronic states, 2 runs (64 to 78 atoms): 19 to 153 s each on 16 vCPUs (AMD EPYC, Intel Xeon).", "searches for saddles and their ends with a learned potential, and not DFT (78 atoms): 19 s on one shared H100.", "rev-vdW-DF2 force constants of an adsorbate by finite differences in our DFT code, 3 runs (78 atoms): 327 to 1,108 s each on 16 vCPUs (AMD EPYC, Intel Xeon)."]}